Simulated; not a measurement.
{"fragment": "AlH3Cl", "formula": "AlH3Cl", "face": "RhAl(110)", "about": "Part of a network of reactions for the thermal atomic layer deposition of RhAl on itself. The slab was cut from the crystal at rev-vdW-DF2's lattice (a = 2.990 Å), and is 6.4 Å thick, with its lowest 50% of atoms held and Al and Rh outermost. In rev-vdW-DF2 it had the lowest surface energy of 8 endings of 5 low-index faces that aren't polar, each in its smallest cell, at chemical potentials midway between those of the film's equilibria with its two neighbouring solids. In rev-vdW-DF2's tests of this slab with Cl, CO and an adatom, a finer k-mesh than the energies' moved an energy of adsorption by up to 0.04 eV (2.3%), a wider cell (where the site was the same) by 0.009 eV (0.5%), and more held layers by 0.06 eV (3.7%), where the percentages are of those energies' mean size.", "method": "Plane-wave PAW DFT. rev-vdW-DF2 made the structures and vibrations, from starts that learned potentials proposed, and r²SCAN+rVV10, optB88-vdW and RPBE are single points on those structures. optB88-vdW is close kin to rev-vdW-DF2, so their agreement shows little, and RPBE has no dispersion, so it binds large fragments too weakly. A star marks what is adsorbed. Each fragment is alone in its cell on a clean face, where a film that grows is crowded and rough. Energies are electronic, with no zero-point energy unless they say so. The slab is Al32Rh32, with its lowest 32 atoms held, in a cell of 1.01 nm² by 22.5 Å, with a dipole correction. Its k-mesh is 2×2 shifted for structures and 3×3 for energies, which are extrapolated from a Gaussian smearing of 0.2 eV. Each energy had a search for lower electronic states. rev-vdW-DF2's also tested for a magnet, and the other methods have spin only where it found one. Free molecules and solids were relaxed in rev-vdW-DF2 too, in cells and meshes of their own, and each method has one cutoff for them and the slab. Atoms count as bonded within 1.22 times the sum of their covalent radii plus 0.1 Å, and hollows of different stacking aren't told apart. Wavenumbers are with the slab held still, so by the reduced mass the stretch of a bond to one of its atoms is too low, by up to about half where that atom is much the lighter.", "search": "The learned potential PET-MAD relaxed 40 starts, which were made by docking it at random sites. It then tried 16 changes to the lowest. Another learned potential relaxed 96 more starts. DFT relaxed 2 of the proposed structures.", "known_errors": ["Against 9 binding energies of H, O and small molecules on Ru, Rh and Ir, derived from measurements, the mean absolute error was 0.33 eV (29% of the mean size) in rev-vdW-DF2, 0.49 (43%) in r²SCAN+rVV10, 0.33 (29%) in optB88-vdW and 0.29 (25%) in RPBE. In rev-vdW-DF2, all of them were too strong. RPBE's error is mostly that of NH₃ and two alkanes, which it binds too weakly or not at all. In rev-vdW-DF2, 7 differences between them of over 0.2 eV (0.61 on average) were 25% off, and 100% had the right sign. So rev-vdW-DF2 missed our pass mark (0.2 eV and 25%, with differences under 50% off and 85% right in sign). Trends between faces are barely tested. No measured case had a halogen, a precursor or a large ligand, or was on Mo or a compound.", "In all 26 whole reactions that were checked against tabulated enthalpies (of metal halides, carbonyls and RuO₄), all four methods put the way from the gaseous precursor to the film too far uphill, by a mean 1.6 to 1.9 eV a molecule (47% to 57% of the mean size). Their spread doesn't show this error, and how it's shared among the steps is unknown.", "A random 75 early fragments were searched again, about three times as hard and from another seed. In rev-vdW-DF2 that found a state over 0.1 eV lower (3% of a mean formation energy) in 6 of them, by at most 0.8 eV. The larger ones among them had had about 50 to 65 starts on PET-MAD, where later ones have 112."], "first_starts_that_became_something_else_on_PET-MAD": {"AlH2Cl* + H*": 15, "AlHCl* + 2 H*": 5, "AlHCl* + H2*": 2, "AlH3* + Cl*": 1}, "formation_energy_eV": {"reaction": "Al(solid) + HCl(g) + H2(g) → AlH3Cl*", "rev-vdW-DF2": -3.35, "r²SCAN+rVV10": -3.74, "optB88-vdW": -3.41, "RPBE": -2.58, "range": "1.16 eV, 35% of their mean size (0.39 eV without RPBE)", "signs": "agree"}, "in_rev-vdW-DF2": {"bonded": "Al to 2 Al and 2 Rh; Cl to 1 Al; H to 1 Rh (×2)", "bonds_to_the_slab_Å": {"Al1–Rh(s)": [2.56, 2.56], "Al1–Al(s)": [2.88, 3.06], "Cl2–Al(s)": [2.5], "H3–Rh(s)": [1.65], "H4–Rh(s)": [1.65]}, "own_bonds_Å": {"Al1–Cl2": 2.28, "Al1–H3": 1.98, "Al1–H4": 1.98, "Al1–H5": 1.58}, "bader_charge_e": -0.01, "bader_charges_e": {"Al1": 2.14, "Cl2": -0.84, "H3": -0.31, "H4": -0.31, "H5": -0.69}, "work_function_eV": {"clean": 5.05, "with_it": 5.25}, "d_band_centre_of_the_bonded_atoms_when_clean_eV": -1.61, "largest_move_of_a_slab_atom_Å": 0.15, "wavenumbers_cm-1": "83 91 146 166 266 291 292 351 500 542 688 712 1740 1750 1901", "poses_and_their_eV_above_it_on_the_structures_mesh": [["Al to 2 Al and 2 Rh; Cl to 1 Al; H to 1 Rh (×2)", 0.0], ["Al to 2 Al and 2 Rh; H to 1 Al; H to 1 Rh (×2)", 0.03]], "structure_Å": "Al1 0.00 0.00 2.02; Cl2 1.80 -1.27 2.58; H3 -1.12 -1.56 1.55; H4 1.10 1.57 1.55; H5 -0.73 0.51 3.33; Al(s) -1.84 1.30 -0.05; Al(s) 1.74 -1.23 0.08; Rh(s) 0.80 1.28 -0.04; Rh(s) -0.94 -1.18 -0.04"}, "run_times": ["a search for a fragment's poses with the learned potential PET-MAD (69 atoms): 281 s on 16 vCPUs (Intel Xeon).", "relaxations with a learned potential, and not DFT (69 atoms): 13 s on one shared H100.", "rev-vdW-DF2 relaxation of a slab, 3 runs (64 to 69 atoms): 21 to 47 s each on 16 vCPUs (AMD EPYC).", "rev-vdW-DF2 single point on a slab, with a search for lower electronic states, 4 runs (64 to 69 atoms): 12 to 139 s each on 16 vCPUs (AMD EPYC).", "r²SCAN+rVV10 single point on a slab, with a search for lower electronic states, 2 runs (64 to 69 atoms): 55 to 113 s each on 16 vCPUs (AMD EPYC, Intel Xeon).", "optB88-vdW single point on a slab, with a search for lower electronic states, 2 runs (64 to 69 atoms): 19 to 26 s each on 16 vCPUs (AMD EPYC).", "RPBE single point on a slab, with a search for lower electronic states, 2 runs (64 to 69 atoms): 16 to 49 s each on 16 vCPUs (AMD EPYC, Intel Xeon).", "rev-vdW-DF2 force constants of an adsorbate by finite differences in the DFT code (69 atoms): 426 s on 16 vCPUs (AMD EPYC)."]}